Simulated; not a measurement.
{"formula": "Cu7Ge", "space_group": "Fm-3m", "property": "phonon spectrum", "method": {"name": "harmonic phonons by finite displacements in r²SCAN", "program": "The DFT code for the forces and phonopy 4.13 for the interpolation, with our own scripts for the force constants and sums", "known_error": "In our tests on crystals that r²SCAN makes metals without moments, the entropy at 298 K was typically 2% from the measured one and at worst 13% too low (13 crystals), the highest optical frequency at Γ, without any longitudinal shift, typically 4% and at worst 14% (14), and the zone's boundary wasn't tested."}, "notes": ["The force constants are from frozen waves at 6 distinct wavevectors, on a superlattice that is at least 14 Å across.", "The electrons are smeared by 0.15 eV, which weakens any anomaly that comes from the Fermi surface.", "The sums over the modes are given whether or not the crystal survives to each temperature, and leave out anharmonicity, thermal expansion and the electrons' part.", "The k-points can move a metal's low modes far: in our tests a denser mesh raised one by half in one metal, and made a large imaginary one real in another.", "An instability that the Fermi surface causes between the calculated wavevectors could be missed, as could a weak one to a uniform strain.", "The Debye temperature is that of a Debye spectrum with the same mean frequency, and can lie far from the usual one, which rests on the sound waves.", "The dispersion's lines are in the reciprocal axes of the conventional cell, and run from Γ up to the wave that doubles the primitive cell. A point with * is interpolated, which is least sure for the lowest branches, and can make a real mode imaginary."], "structure": {"cell": {"a": 7.241}, "sites": [["Cu", "4a", 0, 0, 0], ["Cu", "24d", 0, 0.25, 0.25], ["Ge", "4b", 0.5, 0.5, 0.5]], "relaxed_in": "r²SCAN", "starting_structure": "a calculated one from the Alexandria database"}, "values": {"has_imaginary_modes": false, "highest_frequency_cm-1": 247, "optical_frequencies_at_gamma_cm-1": [99, 99, 99, 109, 109, 111, 111, 111, 161, 161, 161, 169, 169, 169, 236, 236, 236, 245, 247, 247, 247], "frequencies_at_zone_boundary_cm-1": {"L": [76, 76, 76, 76, 126, 143, 143, 143, 143, 145, 153, 159, 159, 161, 161, 163, 177, 183, 222, 222, 225, 226, 226, 228], "X": [106, 108, 108, 112, 119, 119, 120, 120, 155, 157, 160, 160, 163, 164, 178, 182, 196, 196, 202, 202, 209, 211, 211, 213]}, "dispersion_cm-1": {"(ζ, 0, 0)": {"ζ = 0": [0, 0, 0, 99, 99, 99, 109, 109, 111, 111, 111, 161, 161, 161, 169, 169, 169, 236, 236, 236, 245, 247, 247, 247], "ζ = 1/4*": [34, 34, 52, 101, 105, 105, 109, 115, 115, 116, 117, 160, 160, 160, 167, 168, 168, 233, 234, 234, 242, 244, 244, 244], "ζ = 1/2": [66, 66, 101, 105, 109, 109, 111, 131, 131, 131, 136, 153, 153, 158, 163, 173, 173, 223, 226, 226, 232, 233, 233, 234], "ζ = 3/4*": [94, 94, 106, 110, 110, 112, 138, 138, 144, 149, 151, 151, 154, 157, 161, 184, 184, 206, 215, 215, 218, 219, 219, 221], "ζ = 1": [106, 108, 108, 112, 119, 119, 120, 120, 155, 157, 160, 160, 163, 164, 178, 182, 196, 196, 202, 202, 209, 211, 211, 213]}, "(ζ, ζ, 0)": {"ζ = 0": [0, 0, 0, 99, 99, 99, 109, 109, 111, 111, 111, 161, 161, 161, 169, 169, 169, 236, 236, 236, 245, 247, 247, 247], "ζ = 1/4*": [27, 47, 82, 105, 106, 107, 112, 113, 117, 125, 126, 157, 159, 160, 165, 166, 170, 231, 231, 231, 237, 238, 242, 242], "ζ = 1/2": [53, 88, 108, 112, 112, 114, 123, 130, 143, 143, 150, 153, 158, 160, 163, 164, 189, 214, 214, 217, 220, 223, 228, 228], "ζ = 3/4*": [84, 109, 112, 113, 118, 118, 122, 126, 132, 143, 146, 159, 162, 186, 190, 192, 192, 194, 194, 207, 209, 212, 214, 215], "ζ = 1": [106, 108, 108, 112, 119, 119, 120, 120, 155, 157, 160, 160, 163, 164, 178, 182, 196, 196, 202, 202, 209, 211, 211, 213]}, "(ζ, ζ, ζ)": {"ζ = 0": [0, 0, 0, 99, 99, 99, 109, 109, 111, 111, 111, 161, 161, 161, 169, 169, 169, 236, 236, 236, 245, 247, 247, 247], "ζ = 1/8*": [22, 22, 53, 102, 102, 102, 112, 112, 113, 113, 116, 159, 161, 161, 168, 168, 168, 234, 234, 234, 242, 244, 245, 245], "ζ = 1/4*": [41, 41, 101, 101, 102, 110, 120, 120, 127, 127, 130, 155, 159, 159, 167, 167, 167, 227, 229, 229, 232, 238, 239, 239], "ζ = 3/8*": [59, 59, 91, 91, 120, 131, 131, 143, 144, 144, 146, 149, 154, 154, 165, 167, 167, 208, 223, 223, 226, 231, 231, 232], "ζ = 1/2": [76, 76, 76, 76, 126, 143, 143, 143, 143, 145, 153, 159, 159, 161, 161, 163, 177, 183, 222, 222, 225, 226, 226, 228]}}, "density_of_states": {"bin_width_cm-1": 20, "percent_of_modes": [0, 0, 1, 3, 6, 13, 15, 17, 11, 7, 13, 13, 1]}, "mean_frequency_cm-1": 159, "mean_frequency_by_element_cm-1": {"Cu": 159, "Ge": 156}, "debye_temperature_of_the_mean_frequency_K": 304, "widest_gap_cm-1": 0, "zero_point_energy_meV_per_atom": 29.5, "vibrational_free_energy_meV_per_atom": {"50 K": 29, "100 K": 26, "200 K": 7, "298 K": -23, "600 K": -157, "1000 K": -395}, "vibrational_entropy_J_per_K_mol_atoms": {"50 K": 2.7, "100 K": 10.7, "200 K": 24.4, "298 K": 33.6, "600 K": 50.6, "1000 K": 63.2}, "isochoric_heat_capacity_J_per_K_mol_atoms": {"50 K": 6.8, "100 K": 16.4, "200 K": 22.2, "298 K": 23.7, "600 K": 24.6, "1000 K": 24.8}, "isochoric_specific_heat_at_298_K_J_per_g_K": 0.366, "mean_on_site_force_constant_N_per_m": {"Cu": 103, "Ge": 115}, "rms_displacement_along_one_axis_at_298_K_Å": {"Cu": 0.086, "Ge": 0.083}, "rms_displacement_along_one_axis_at_0_K_Å": {"Cu": 0.044, "Ge": 0.041}}, "ground_state": {"method": "r²SCAN", "program": "dft", "energy_above_hull_meV_per_atom": 11, "magnetic_order": "none"}, "notes_on_the_results": {"notes": ["The zone's boundary is listed only where a wave doubles the cell. The softest mode there has 71% of its kinetic energy on Cu and 29% on Ge, and moves the atoms mostly across the wavevector.", "The spectrum has no gap wider than 6 cm⁻¹."]}, "run_times": {"this_property": ["r²SCAN single point (8 atoms, 1,024 k-points): 16 s on 4 vCPUs (Intel Xeon).", "r²SCAN single point, 19 runs: from 26 s (8 atoms, 1,024 k-points) to 8.1 min (32 atoms, 256 k-points) on 16 vCPUs, summing to 71 min.", "phonopy, phonon spectrum and thermal properties from given force constants (8 atoms): 2 s on 4 vCPUs (AMD EPYC).", "phonopy, phonon density of states from given force constants (8 atoms): 2 s on 4 vCPUs (AMD EPYC).", "phonopy, phonon dispersion from given force constants (8 atoms): 2 s on 4 vCPUs (AMD EPYC).", "Together these used 19 vCPU-hours."]}}